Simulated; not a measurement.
{"formula": "Y3As2Se", "space_group": "P-3m1", "property": "electric field gradients and quadrupole couplings", "method": {"name": "r²SCAN", "program": "dft", "known_error": "In our tests on 74 crystals, 83 quadrupole couplings of various elements lay typically 10% from the measured ones, and within 25% four times in five, though small ones can be far off."}, "notes": ["The gradients are for atoms at rest. Vzz is the tensor's principal value of largest size. A coupling is the size of eQVzz/h, for the isotope's tabulated quadrupole moment Q (Stone, IAEA, INDC(NDS)-0833, 2021). A site's number counts its element's sites in the structure's order."], "caution": "Some of these results are doubtful; see the notes after them.", "structure": {"cell": {"a": 4.105, "c": 10.071}, "sites": [["Y", "1a", 0, 0, 0], ["Y", "2d", "1/3", "2/3", 0.3217], ["As", "2d", "1/3", "2/3", 0.8327], ["Se", "1b", 0, 0, 0.5]], "relaxed_in": "r²SCAN", "starting_structure": "a calculated one from the Open Quantum Materials Database"}, "values": {"sites": {"Y1": {"Vzz_1e21_V_per_m2": -0.2, "asymmetry": 0.0}, "Y2": {"Vzz_1e21_V_per_m2": 0.9, "asymmetry": 0.0}, "As": {"Vzz_1e21_V_per_m2": 1.18, "asymmetry": 0.0, "Vzz_axis": "along c", "isotope": "75As", "quadrupole_coupling_size_MHz": 8.89, "highest_NQR_line_MHz": 4.45}, "Se": {"Vzz_1e21_V_per_m2": -1.44, "asymmetry": 0.0}}}, "ground_state": {"method": "r²SCAN", "program": "dft", "energy_above_hull_meV_per_atom": 8, "magnetic_order": "none"}, "notes_on_the_results": {"notes": ["By Löwdin's projections, As's p orbital along the axis of Vzz holds 1.36 electrons, and the two across it 1.36 each on average. These counts move charge from anions to cations, so they compare only between sites with like neighbours, and to about 0.03 electron. In our tests an imbalance of under 0.2 electron followed the gradient poorly.", "At Y1, Y2 and Se, a coarser mesh of k-points may change the gradient by up to a quarter, or by 0.04 × 10²¹ V/m² where it is small.", "The remaining notes are on the crystal's structure and ground state.", "The crystal lies 8 meV per atom above another structure of this formula, one from OQMD in space group Immm."]}, "run_times": {"this_property": ["r²SCAN single point with electric field gradients (6 atoms, 3,087 k-points): 11 s on 16 vCPUs (AMD EPYC).", "r²SCAN single point with electric field gradients (6 atoms, 1,701 k-points): 19 s on 4 vCPUs (AMD EPYC).", "r²SCAN single point (6 atoms, 576 k-points): 15 s on 4 vCPUs (AMD EPYC).", "Together these used 5.2 vCPU-minutes."]}}